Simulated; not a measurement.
{"formula": "C10H16CuIN4Se2", "space_group": "C2/c", "property": "Bader charges", "method": {"name": "r²SCAN+rVV10, with Bader's analysis of the density", "program": "our DFT code", "known_error": "In our tests on over 100 crystals, our DFT code's and VASP's mean charges of an element differed by 0.01 e in the median, and by about 0.3 e at most, in perchlorates, where our DFT code's match a calculation with all the electrons."}, "notes": ["Sites are numbered by element in the order of the structure's list, and are given only where an element's atoms differ by 0.05 e or more.", "A Bader charge is not an oxidation state: in a salt it's usually smaller, and in an alloy it also counts how the atoms share the space.", "Our own script averages the atoms' charges, and gives any maximum of the density on a bond between two like atoms of a non-metal or metalloid to those atoms.", "The values leave out spin–orbit coupling.", "The remaining notes are on the crystal's structure and ground state.", "r²SCAN binds monovalent Cu in halides too weakly against divalent Cu and the metal, by 0.3 to 0.5 eV for each Cu atom in our tests against measurement. So it makes the real CuCl, CuBr and CuI unstable, and halides with less Cu too stable.", "r²SCAN+rVV10 puts Cu's and Ag's filled d levels too high, so such a compound's gap is typically 0.6 to 1.1 eV too narrow, and can close."], "structure": {"cell": {"a": 15.128, "b": 10.828, "c": 11.105, "beta": 120.57}, "sites": [["N", "8f", 0.1165, 0.2224, 0.3994], ["N", "8f", 0.1655, 0.2316, 0.2471], ["H", "8f", 0.0236, 0.1077, 0.4401], ["H", "8f", 0.0616, 0.25, 0.5348], ["H", "8f", 0.0959, 0.4174, 0.4146], ["H", "8f", 0.1503, 0.1258, 0.5814], ["H", "8f", 0.1596, 0.4288, 0.2216], ["H", "8f", 0.1657, 0.107, 0.1045], ["H", "8f", 0.1718, 0.2652, 0.0674], ["H", "8f", 0.2175, 0.3105, 0.7964], ["Cu", "4e", 0, 0.9017, 0.25], ["C", "8f", 0.0862, 0.1737, 0.4949], ["C", "8f", 0.1179, 0.3452, 0.3685], ["C", "8f", 0.1466, 0.1522, 0.3255], ["C", "8f", 0.1482, 0.3512, 0.2728], ["C", "8f", 0.1989, 0.1962, 0.1501], ["Se", "8f", 0.1632, 0.0189, 0.835], ["I", "4e", 0, 0.6661, 0.25]], "relaxed_in": "r²SCAN+rVV10", "starting_structure": "a measured one from the Crystallography Open Database"}, "values": {"mean_charges_e": {"N": -1.32, "H": 0.09, "Cu": 0.34, "C": 0.45, "Se": -0.16, "I": -0.61}, "charges_of_unlike_sites_e": {"H1": 0.06, "H2": 0.07, "H3": 0.14, "H4": 0.07, "H5": 0.14, "H6": 0.08, "H7": 0.08, "H8": 0.07, "C1": 0.31, "C2": 0.4, "C3": 0.84, "C4": 0.39, "C5": 0.3}, "mean_basin_volumes_Å3": {"N": 10.8, "H": 6.5, "Cu": 18.8, "C": 9.5, "Se": 33.3, "I": 53.7}}, "ground_state": {"method": "r²SCAN+rVV10", "program": "our DFT code", "energy_above_hull_meV_per_atom": 183, "magnetic_order": "none"}, "notes_on_the_results": {"notes": ["The basins leave out 3% of the cell, where the density is under 0.001 electrons per bohr³."]}, "run_times": {"this_property": ["Our DFT code, r²SCAN+rVV10 single point with Bader charges (68 atoms, 60 k-points): 94 s on 16 vCPUs (Intel Xeon)."]}}